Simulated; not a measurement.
{"material": "amorphous SiO₂/largely crystalline HfO₂ with an oxide layer of 50% Ge and 50% La, at 3.6×10¹⁴ cations/cm²", "family": "thinner and thicker dipole layers between amorphous silica and largely crystalline hafnia", "design": {"dopant": "La", "codopant": "Ge", "share": 50, "cations": 4}, "added_cations_1e14_per_cm2": {"Ge": 1.81, "La": 1.81}, "method": "Learned potentials made this structure. NEP89 quenched the two films, and PET-MAD relaxed them, and then, with every mass set to 25 u, melted the middle of the stack at 5000 K, held it at 3200 K for 4.5 ps, cooled it to 1400 K in 9 ps and then to 100 K, and relaxed it. r²SCAN at 500 eV (PAW, Γ point, dipole correction) then relaxed it for up to 12 steps, towards 0.12 eV/Å. Atoms tagged 0 stayed where the potentials put them, and those tagged 2 moved as one body. The undoped stacks' and crystalline oxides' values were calculated beforehand in the DFT code, with the same PAW files. A threshold shift is the vacuum step of a blank, which is the same stack with a layer of HfO₂, less this stack's. The blank's layer has as many cations as this one. What HSE06 adds to the blank is taken from a blank with eight. No cell was tested for whether bonds still join the silica to the hafnia.", "check_against_measurements": "At this dose the method failed its check. With La, Al and Y, mean shifts from the blank were 0.165 V off, where predicting no shift gives 0.166, though the three came out in the measured order. From the stack with no layer, which wasn't the check's zero, they were 0.05 V off. The measured values were interpolated or scaled from other doses, and the other elements and quantities are unchecked at this one. No measured shift was compared for Ge. Measured with La alone, in other stacks: −55 mV for each 10¹⁴/cm² (Suarez-Segovia et al., IEEE Electron Device Letters), and −0.35 V from a cap of unknown dose (Sato et al., VLSI Symposium 2008).", "limits": "There is no silicon channel, gate metal or fixed charge, and the layer was put at the interface by hand. The potentials have no explicit long-range electrostatics. PET-MAD's energies favour large dipoles more than r²SCAN's do, so it probably exaggerates differences between layers. The slab's free faces can set its gap. The melt's height is fixed by an assumed volume for each oxide, which the added thickness mostly repeats.", "note": "This is one small glass. Its step scatters from glass to glass by 0.6 to 1.2 V, depending on the layer, so only the mean of many is a prediction. A state's shares are as the DFT code divides it among the atoms, and another division would give other shares.", "zero_of_the_shifts": "The blank only adds HfO₂ to HfO₂, which should shift nothing, yet its vacuum step lies 0.21 ± 0.05 V from that of the stack with no layer, for an unknown cause. So the zero of these shifts is unsure by about that much, and those from the blank were mostly more negative than the measured ones.", "threshold_shift_of_all_cells_V": {"mean": -0.225, "standard_error": 0.069, "cells": 127, "mean_from_the_stack_with_no_layer": -0.007}, "r2SCAN": {"vacuum_step_hafnia_less_silica_eV": -1.987, "slab_gap_eV": 3.507, "highest_filled_state_shares": {"O": 0.94, "Si": 0.04, "Hf": 0.0, "Ge": 0.0, "La": 0.02}, "lowest_empty_state_shares": {"O": 0.5, "Si": 0.01, "Hf": 0.28, "Ge": 0.16, "La": 0.06}, "threshold_shift_V": 0.108, "largest_force_left_eV_per_angstrom": 0.097, "dopants": {"Ge": {"effective_coordination_number": 4.37, "oxygen_bond_angstrom": 1.812, "share_of_its_oxygens_on_Si": 0.12, "share_of_its_oxygens_on_Hf": 0.88}, "La": {"effective_coordination_number": 4.17, "oxygen_bond_angstrom": 2.353, "share_of_its_oxygens_on_Si": 0.75, "share_of_its_oxygens_on_Hf": 0.38}}, "Si_O_Si_bridges": 40, "oxygens_on_one_Si": 16, "O_O_bonds": 0}, "structure_from_the_learned_potentials": {"cell_angstrom": [10.5, 10.5, 28.0], "elements": "O Si Si O O Si Si O O Si O O O O O O Si Si O O O O O Si O O O O O Si O O Si Si Si O O O O O Si O Si O O Si O Si O O O O O O Si Si Si O Si O Si O O O O O Si Si Si O O O O O Hf O O O O O Hf O Hf O Hf O O O O Hf O O O O O Hf O Hf Hf O Hf O O Hf Hf O O O O Hf O O Hf O O Hf Hf O Hf Hf O Hf Hf O O O Hf O O O O Hf O Hf O O Hf Hf O O O O O O Ge O Ge O O La O O O La O", "tags": "10001001011011011111001100001111101001110010110010011001110010110010011122221221212122121122222112222121121211221221121211111121211221122211111111111111111", "positions_angstrom": [[8.118, 4.976, 12.235], [0.858, 0.258, 6.572], [0.683, 7.931, 6.224], [0.767, 7.976, 7.854], [4.826, 9.13, 13.914], [5.648, 7.048, 6.478], [1.409, 3.101, 6.637], [4.959, 1.332, 13.775], [6.904, 7.275, 5.426], [5.765, 4.46, 10.301], [1.61, 0.664, 12.021], [8.52, 2.298, 8.099], [9.883, 9.882, 12.435], [0.324, 4.743, 14.875], [2.857, 6.079, 7.944], [6.12, 3.334, 11.467], [6.896, 3.939, 12.762], [9.049, 9.779, 10.984], [6.154, 5.89, 10.909], [2.047, 9.24, 10.137], [10.346, 3.455, 6.379], [1.143, 9.414, 5.69], [8.03, 2.097, 16.376], [2.594, 0.064, 10.915], [4.306, 6.373, 5.823], [8.108, 4.556, 6.878], [7.948, 8.412, 7.511], [8.141, 2.042, 5.626], [2.875, 3.617, 14.869], [9.05, 1.948, 9.624], [5.701, 4.635, 13.606], [4.209, 7.372, 9.735], [8.87, 4.896, 10.724], [8.178, 8.204, 5.89], [1.482, 3.928, 14.089], [1.36, 10.481, 8.095], [1.685, 6.778, 5.696], [0.104, 1.512, 9.678], [6.38, 9.404, 9.49], [3.952, 10.209, 11.788], [8.206, 0.493, 6.18], [6.148, 6.028, 7.627], [1.338, 4.937, 11.278], [6.993, 0.261, 7.275], [8.115, 8.526, 11.491], [4.13, 0.033, 13.409], [1.627, 2.932, 8.224], [8.802, 3.104, 6.703], [10.008, 9.225, 9.784], [5.395, 8.51, 7.208], [6.852, 3.969, 9.129], [2.15, 6.007, 10.444], [10.292, 5.557, 11.271], [9.749, 0.4, 6.694], [2.838, 5.842, 6.35], [1.528, 2.272, 9.653], [5.16, 5.87, 14.486], [8.494, 5.731, 9.351], [6.639, 9.308, 7.943], [1.596, 1.596, 6.004], [3.774, 3.842, 16.202], [2.412, 4.269, 6.064], [9.016, 3.315, 10.5], [8.388, 0.694, 10.459], [9.667, 7.594, 5.701], [8.064, 9.692, 5.185], [3.444, 6.032, 9.445], [0.899, 9.18, 8.945], [7.376, 5.182, 8.195], [2.811, 1.318, 9.913], [6.402, 6.932, 14.492], [4.25, 4.599, 9.711], [4.546, 6.621, 21.004], [4.216, 8.37, 22.814], [3.067, 10.12, 22.389], [7.024, 4.871, 22.768], [8.304, 10.341, 18.226], [9.469, 8.373, 22.812], [7.067, 10.124, 20.809], [8.951, 7.686, 15.245], [0.403, 1.371, 21.282], [5.722, 0.136, 16.487], [5.66, 4.87, 21.29], [2.731, 10.315, 14.284], [3.07, 3.12, 22.386], [1.772, 4.876, 22.765], [1.844, 4.844, 12.802], [7.073, 6.615, 20.807], [0.478, 9.995, 17.139], [6.384, 8.808, 15.356], [4.543, 3.121, 20.996], [4.542, 10.123, 21.004], [9.794, 6.624, 20.999], [1.771, 1.371, 22.755], [9.468, 4.876, 22.815], [5.356, 7.066, 17.916], [0.753, 4.854, 19.162], [8.323, 6.621, 22.392], [5.658, 1.373, 21.293], [9.466, 1.366, 22.81], [8.322, 3.122, 22.397], [2.757, 4.142, 17.416], [1.818, 3.125, 20.802], [1.466, 3.091, 18.523], [6.54, 1.482, 15.072], [7.073, 3.121, 20.81], [3.783, 6.636, 14.014], [9.794, 3.125, 21.006], [4.63, 7.981, 16.247], [9.581, 1.042, 17.214], [9.788, 10.121, 20.994], [7.027, 8.37, 22.76], [1.658, 6.564, 18.55], [1.818, 10.118, 20.801], [1.822, 6.62, 20.802], [0.113, 8.233, 16.263], [8.22, 6.267, 16.829], [4.212, 1.375, 22.814], [3.086, 8.216, 14.99], [3.07, 6.62, 22.39], [8.32, 4.772, 15.618], [1.819, 10.226, 18.687], [0.693, 0.284, 13.712], [7.33, 10.317, 14.492], [0.052, 2.846, 17.006], [7.641, 2.844, 13.762], [0.409, 4.875, 21.287], [9.93, 0.833, 15.225], [1.775, 8.373, 22.759], [2.966, 1.633, 18.499], [1.049, 8.381, 19.146], [8.321, 10.12, 22.391], [7.024, 1.375, 22.769], [9.43, 3.228, 15.152], [1.934, 7.422, 16.522], [4.214, 4.866, 22.809], [0.407, 8.374, 21.284], [5.656, 8.372, 21.29], [4.69, 2.468, 16.486], [5.66, 0.99, 18.972], [6.721, 5.671, 18.018], [10.052, 6.735, 17.518], [0.66, 2.516, 13.839], [7.113, 8.013, 17.021], [4.432, 0.945, 17.569], [1.415, 3.452, 10.73], [6.795, 10.106, 18.952], [5.821, 8.643, 19.153], [0.429, 1.288, 19.056], [9.425, 7.417, 13.05], [0.901, 8.61, 14.384], [3.419, 9.949, 17.56], [3.59, 6.521, 18.561], [5.667, 8.124, 11.16], [4.768, 5.14, 15.943]]}, "structure_after_r2SCAN": {"cell_angstrom": [10.5, 10.5, 28.0], "elements": "O Si Si O O Si Si O O Si O O O O O O Si Si O O O O O Si O O O O O Si O O Si Si Si O O O O O Si O Si O O Si O Si O O O O O O Si Si Si O Si O Si O O O O O Si Si Si O O O O O Hf O O O O O Hf O Hf O Hf O O O O Hf O O O O O Hf O Hf Hf O Hf O O Hf Hf O O O O Hf O O Hf O O Hf Hf O Hf Hf O Hf Hf O O O Hf O O O O Hf O Hf O O Hf Hf O O O O O O Ge O Ge O O La O O O La O", "tags": "10001001011011011111001100001111101001110010110010011001110010110010011122221221212122121122222112222121121211221221121211111121211221122211111111111111111", "positions_angstrom": [[8.082, 5.003, 12.212], [0.858, 0.258, 6.572], [0.683, 7.931, 6.224], [0.767, 7.976, 7.854], [4.777, 9.203, 13.942], [5.648, 7.048, 6.478], [1.409, 3.101, 6.637], [4.864, 1.399, 13.752], [6.904, 7.275, 5.426], [5.74, 4.475, 10.267], [1.581, 0.7, 12.006], [8.52, 2.298, 8.099], [9.822, 9.97, 12.416], [0.246, 4.828, 14.761], [2.857, 6.079, 7.944], [6.044, 3.376, 11.462], [6.82, 4.018, 12.734], [9.024, 9.8, 10.96], [6.154, 5.907, 10.847], [2.025, 9.243, 10.158], [10.346, 3.455, 6.379], [1.143, 9.414, 5.69], [7.906, 2.249, 16.322], [2.567, 0.081, 10.911], [4.306, 6.373, 5.823], [8.108, 4.556, 6.878], [7.948, 8.412, 7.511], [8.141, 2.042, 5.626], [2.762, 3.63, 14.81], [9.042, 1.956, 9.619], [5.633, 4.76, 13.554], [4.194, 7.392, 9.742], [8.846, 4.898, 10.711], [8.178, 8.204, 5.89], [1.403, 3.991, 14.004], [1.36, 10.481, 8.095], [1.685, 6.778, 5.696], [0.094, 1.517, 9.688], [6.401, 9.4, 9.495], [3.911, 10.212, 11.794], [8.206, 0.493, 6.18], [6.148, 6.028, 7.627], [1.321, 4.964, 11.233], [6.993, 0.261, 7.275], [8.126, 8.523, 11.492], [4.06, 0.081, 13.404], [1.627, 2.932, 8.224], [8.802, 3.104, 6.703], [10.001, 9.236, 9.782], [5.395, 8.51, 7.208], [6.852, 3.969, 9.129], [2.119, 6.041, 10.402], [10.269, 5.554, 11.253], [9.749, 0.4, 6.694], [2.838, 5.842, 6.35], [1.517, 2.278, 9.652], [5.062, 5.929, 14.504], [8.504, 5.729, 9.329], [6.639, 9.308, 7.943], [1.596, 1.596, 6.004], [3.626, 3.892, 16.148], [2.412, 4.269, 6.064], [8.998, 3.314, 10.512], [8.353, 0.701, 10.428], [9.667, 7.594, 5.701], [8.064, 9.692, 5.185], [3.434, 6.051, 9.437], [0.899, 9.18, 8.945], [7.376, 5.182, 8.195], [2.804, 1.329, 9.913], [6.326, 6.947, 14.688], [4.224, 4.614, 9.695], [4.325, 6.766, 20.915], [3.995, 8.515, 22.726], [2.846, 10.266, 22.3], [6.804, 5.016, 22.68], [8.123, 10.515, 18.178], [9.248, 8.518, 22.724], [6.846, 10.269, 20.721], [8.788, 7.841, 15.172], [0.182, 1.516, 21.194], [5.619, 0.219, 16.526], [5.439, 5.015, 21.202], [2.652, 10.373, 14.266], [2.849, 3.265, 22.298], [1.551, 5.021, 22.676], [1.841, 4.915, 12.751], [6.852, 6.76, 20.719], [0.29, 10.125, 17.067], [6.311, 8.909, 15.396], [4.322, 3.266, 20.907], [4.321, 10.268, 20.916], [9.574, 6.769, 20.911], [1.55, 1.516, 22.666], [9.247, 5.021, 22.727], [5.222, 7.151, 17.913], [0.572, 4.986, 19.083], [8.102, 6.766, 22.304], [5.437, 1.518, 21.205], [9.245, 1.512, 22.722], [8.101, 3.267, 22.309], [2.606, 4.22, 17.347], [1.597, 3.27, 20.714], [1.292, 3.224, 18.45], [6.421, 1.583, 15.066], [6.852, 3.266, 20.722], [3.716, 6.739, 14.027], [9.573, 3.27, 20.918], [4.519, 8.072, 16.269], [9.416, 1.194, 17.156], [9.567, 10.266, 20.905], [6.806, 8.515, 22.672], [1.489, 6.685, 18.481], [1.597, 10.263, 20.713], [1.601, 6.765, 20.714], [-0.046, 8.348, 16.22], [8.041, 6.366, 16.688], [3.991, 1.52, 22.726], [2.993, 8.311, 15.014], [2.849, 6.765, 22.302], [8.245, 4.878, 15.479], [1.618, 10.358, 18.594], [0.61, 0.388, 13.676], [7.242, 10.432, 14.537], [-0.084, 2.982, 16.931], [7.524, 2.905, 13.727], [0.188, 5.02, 21.199], [9.823, 1.01, 15.161], [1.554, 8.518, 22.671], [2.778, 1.732, 18.458], [0.849, 8.511, 19.05], [8.1, 10.265, 22.302], [6.803, 1.52, 22.681], [9.342, 3.318, 15.05], [1.78, 7.538, 16.499], [3.994, 5.012, 22.721], [0.186, 8.519, 21.196], [5.435, 8.517, 21.202], [4.539, 2.531, 16.44], [5.45, 1.132, 18.927], [6.57, 5.734, 17.888], [9.872, 6.824, 17.411], [0.569, 2.601, 13.716], [7.007, 8.147, 17.084], [4.246, 1.053, 17.516], [1.412, 3.471, 10.716], [6.588, 10.246, 18.84], [5.581, 8.806, 19.084], [0.24, 1.423, 18.987], [9.478, 7.451, 13.016], [0.784, 8.691, 14.362], [3.187, 10.094, 17.392], [3.424, 6.613, 18.491], [5.654, 8.145, 11.151], [4.629, 5.162, 15.908]]}, "run_times": ["melt and quench of 2 cells with the learned potential PET-MAD, 64 runs (155 atoms): 2,180 to 5,433 s each on 4 vCPUs (AMD EPYC, Intel Xeon).", "r²SCAN relaxation, 128 runs (155 atoms): 104 to 811 s each on 16 vCPUs (AMD EPYC, Intel Xeon).", "HSE06 single point, 4 runs (155 atoms): 494 to 588 s each on 16 vCPUs (AMD EPYC)."]}